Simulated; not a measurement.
{"formula": "AgF", "space_group": "P-6m2", "property": "relaxed structure and formation energy", "method": {"name": "r²SCAN", "program": "dft", "known_error": "On oxides and halides in our tests, it missed measured formation enthalpies by 0.07 eV per atom and volumes by 1% on average. Its competing phases and elements may have used any of our builds. Put on one zero, their energies agreed within 0.13 meV per atom in nine of ten, but about one magnetic run in fifty ended in another state."}, "notes": ["The hull is built from a list of measured and predicted phases of these elements, in the same method. Most of those were relaxed by a learned potential and then loosely by DFT, which in a few left the potential's cell as it was.", "In our tests the cohesive energies of 22 transition metals missed by 0.4 eV per atom on average, and a compound carries its elements' errors in proportion.", "The formation energy is relative to fcc Ag and F₂ molecules.", "r²SCAN puts Cu's and Ag's filled d levels too high, so such a compound's gap is typically 1 to 2 eV too narrow, and can close."], "caution": "Some of these results are doubtful; see the notes after them.", "values": {"formation_energy_eV_per_atom": -1.144, "energy_above_hull_meV_per_atom": 15, "cohesive_energy_eV_per_atom": 3.02, "band_gap_eV": 0.16, "gap_is_direct": false, "least_direct_gap_eV": 1.2, "density_g_per_cm3": 7.43, "volume_Å3_per_atom": 14.18, "magnetic_order": "none", "dimensions_of_bonding": 3, "is_polar": false, "nearest_neighbours_Å": {"Ag–F": 2.46}, "neighbours": {"Ag": "6 F at 2.46 Å and 6 Ag at 3.14 Å [AgF₆ trigonal prism]", "F": "6 Ag at 2.46 Å"}, "lowest_mixture_of_other_formulas": [{"formula": "Ag5F4", "space_group": "C2/m", "share_of_atoms": 0.562, "formation_energy_eV_per_atom": -1.064, "structure_is_from": "our own calculations"}, {"formula": "Ag3F4", "space_group": "I-42d", "share_of_atoms": 0.438, "formation_energy_eV_per_atom": -1.241, "structure_is_by_analogy": true}], "energy_above_that_mixture_meV_per_atom": -2}, "measured": ["Measured on AgF (Fm-3m): band gap 2.8 eV.", "Measured on AgF (rocksalt, Fm-3m): band gap 2.8 eV (indirect).", "Measured on AgF (NaCl type, Fm-3m): cohesive energy 2.938 eV per atom.", "Measured on AgF (Fm-3m): cohesive energy 2.96 eV per atom (heats of formation).", "Measured on AgF (Fm-3m): cohesive energy 571 kJ/mol (heats of formation).", "Measured on AgF (Fm-3m): density 7.076 g/cm³ (293 K).", "Measured on AgF (Fm-3m): formation enthalpy -205 kJ/mol, or -1.06 eV per atom (at 298 K, from a thermochemical table).", "Measured on AgF (NaCl type, Fm-3m): formation enthalpy -48.5 kcal/mol (298 K).", "Measured on AgF (Fm-3m): formation enthalpy -204.6 kJ/mol (298 K).", "Measured on AgF (Fm-3m): smallest direct gap 4.63 eV (single crystal, direct transition at zone centre).", "Measured on AgF (Fm-3m): volume 14.89 Å³/atom (diffraction)."], "structure": {"cell": {"a": 3.14, "c": 3.323}, "sites": [["Ag", "1a", 0, 0, 0], ["F", "1d", "1/3", "2/3", 0.5]], "relaxed_in": "r²SCAN", "before_relaxation": {"source": "a calculated one from the Open Quantum Materials Database", "space_group": "P-6m2", "cell": {"a": 2.975, "c": 3.518}, "sites": [["Ag", "1a", 0, 0, 0], ["F", "1d", "1/3", "2/3", 0.5]]}}, "notes_on_the_results": {"notes": ["DFT reaches this structure both by itself and after a learned potential has taken the relaxation's first steps. No distortion of lower symmetry was looked for, except any that an order of spins or orbitals brings, so the crystal may be unstable against one.", "With a gap as narrow as this crystal's, r²SCAN can put the wrong valley lowest, as it does in Ge.", "Through its 6 F, Ag shares faces with 2 Ag, edges with 6 Ag, and corners with 12 Ag (Ag–F–Ag 137°).", "The crystal lies 15 meV per atom above another structure of this formula, one from our own calculations in space group P6_3/mmc. That structure has a formation energy of −1.159 eV per atom and 14.1 Å³ per atom, and is listed with 4 atoms in its primitive cell. On its own mesh of k-points, that structure's gap is 0.2 eV in r²SCAN (a full calculation, which looks between those k-points, may find it up to 1 eV narrower, or closed).", "Another structure of this formula, a measured one (COD 9008598) in space group Fm-3m, lies 5 meV per atom above the crystal, which counts as a tie, and its volume is about 5% larger.", "No lower state came from starting with parallel or opposed spins.", "The band gap is indirect, from K to Γ. The least direct gap lies at a point near k = (0, 0, 0.03). Here k is in the reciprocal axes of the conventional cell."]}, "run_times": {"relaxation_and_ground_state": ["The learned potential PET-MAD, first guess at the structure, which DFT may not use (2 atoms): 13 s on 4 vCPUs (AMD EPYC).", "r²SCAN single point, 8 runs: from 3 s (2 atoms, 448 k-points, spin-polarised) to 6 s (2 atoms, 16×16×16 k-mesh) on 4 vCPUs (AMD EPYC), summing to 32 s.", "r²SCAN relaxation, 3 runs (2 atoms): from 5 s (7×7×7 k-mesh, 2 steps) to 7 s (9×9×9 k-mesh, 7 steps) on 4 vCPUs (AMD EPYC), summing to 18 s.", "r²SCAN single point with band energies, 3 runs (2 atoms, 10×10×10 k-mesh): from 3 s (bands at 21 k-points) to 4 s (bands at 318 k-points) on 4 vCPUs (AMD EPYC), summing to 10 s.", "Together these used 4.9 vCPU-minutes."]}}